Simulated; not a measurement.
{"formula": "La2Pd4ZnSb3", "space_group": "P-4m2", "property": "relaxed structure and formation energy", "method": {"name": "r²SCAN", "program": "dft", "known_error": "On compounds other than oxides and halides in our tests, it missed measured formation enthalpies by 0.06 eV per atom and volumes by 1.6% on average. Its competing phases and elements may have used any of our builds. Put on one zero, their energies agreed within 0.13 meV per atom in nine of ten, but about one magnetic run in fifty ended in another state."}, "notes": ["A learned potential took the relaxation's first steps, and DFT finished it. No distortion of lower symmetry was looked for, except any that an order of spins or orbitals brings, so the crystal may be unstable against one.", "The values with spin–orbit coupling rest on a further run, with no atom moved. All the others leave it out.", "The hull is built from a list of measured and predicted phases of these elements, in the same method. Most of those were relaxed by a learned potential and then loosely by DFT, which in a few left the potential's cell as it was.", "In our tests the cohesive energies of 22 transition metals missed by 0.4 eV per atom on average, and a compound carries its elements' errors in proportion.", "The states at the Fermi level are averaged over about 0.1 eV.", "A label such as Pd1 counts that element's sites, in the structure's order.", "Our list of phases has no other structure of this formula, so none was compared."], "structure": {"cell": {"a": 4.535, "c": 10.639}, "sites": [["La", "2g", 0, 0.5, 0.2453], ["Pd", "1a", 0, 0, 0], ["Pd", "1b", 0.5, 0.5, 0], ["Pd", "2g", 0, 0.5, 0.6204], ["Zn", "1c", 0.5, 0.5, 0.5], ["Sb", "1d", 0, 0, 0.5], ["Sb", "2g", 0, 0.5, 0.8649]], "relaxed_in": "r²SCAN", "before_relaxation": {"source": "a calculated one from the Alexandria database", "space_group": "P-4m2", "cell": {"a": 4.561, "c": 10.668}, "sites": [["La", "2g", 0, 0.5, 0.2444], ["Pd", "1a", 0, 0, 0], ["Pd", "1b", 0.5, 0.5, 0], ["Pd", "2g", 0, 0.5, 0.6206], ["Zn", "1c", 0.5, 0.5, 0.5], ["Sb", "1d", 0, 0, 0.5], ["Sb", "2g", 0, 0.5, 0.8645]]}}, "values": {"formation_energy_eV_per_atom": -0.949, "energy_above_hull_meV_per_atom": 28, "cohesive_energy_eV_per_atom": 4.29, "band_gap_eV": 0.0, "states_at_fermi_level_per_eV_per_atom": 0.44, "unenhanced_sommerfeld_coefficient_mJ_per_K2_per_mol_of_atoms": 1.04, "density_g_per_cm3": 8.61, "volume_Å3_per_atom": 21.88, "magnetic_order": "none", "formation_energy_with_spin_orbit_eV_per_atom": -0.944, "band_gap_with_spin_orbit_eV": 0.0, "states_at_fermi_level_with_spin_orbit_per_eV_per_atom": 0.44, "dimensions_of_bonding": 3, "is_polar": false, "nearest_neighbours_Å": {"Pd–Sb": 2.6, "Pd–Zn": 2.6, "La–Sb": 3.41}, "neighbours": {"La": "6 Sb (4 at 3.41 and 2 at 3.53 Å), 8 Pd (4 at 3.46 and 4 at 3.51 Å) and 2 Zn at 3.53 Å [1 more Sb at 4.05 Å]", "Pd1 and Pd2": "4 Sb at 2.68 Å, 4 Pd at 3.21 Å and 4 La at 3.46 Å", "Pd3": "3 Sb at 2.60 Å, 2 Zn at 2.60 Å and 4 La at 3.51 Å", "Zn": "4 Pd at 2.60 Å, 4 Sb at 3.21 Å and 4 La at 3.53 Å", "Sb1": "4 Pd at 2.60 Å, 4 Zn at 3.21 Å and 4 La at 3.53 Å", "Sb2": "5 Pd (1 at 2.60 and 4 at 2.68 Å) and 4 La at 3.41 Å [1 more La at 4.05 Å]"}, "lowest_mixture_of_other_formulas": [{"formula": "LaPd2Sb2", "space_group": "P4/nmm", "share_of_atoms": 0.5, "formation_energy_eV_per_atom": -0.955, "structure_is_from": "the Materials Project"}, {"formula": "LaPdSb", "space_group": "P6_3/mmc", "share_of_atoms": 0.3, "formation_energy_eV_per_atom": -1.268, "structure_is_from": "the Materials Project"}, {"formula": "PdZn", "space_group": "P4/mmm", "share_of_atoms": 0.2, "formation_energy_eV_per_atom": -0.596, "structure_is_from": "the Materials Project"}], "energy_above_that_mixture_meV_per_atom": 28}, "notes_on_the_results": {"notes": ["The formation energy is relative to double hcp La, fcc Pd (ferromagnetic in r²SCAN, unlike the real metal; the moments lower that metal by about 10 meV per Pd atom), hcp Zn and rhombohedral Sb.", "No lower state came from starting with parallel or opposed spins."]}, "run_times": {"relaxation_and_ground_state": ["The learned potential PET-MAD, first guess at the structure, which DFT may not use (10 atoms): 12 s on 4 vCPUs (AMD EPYC).", "r²SCAN single point, 9 runs: from 14 s (10 atoms, 144 k-points, light settings) to 61 s (20 atoms, 72 k-points, spin-polarised, light settings) on 4 vCPUs (AMD EPYC), summing to 4.4 min.", "r²SCAN single point, 2 runs (20 atoms, 72 k-points, spin-polarised, light settings): 21 to 33 s each on 16 vCPUs (AMD EPYC).", "r²SCAN relaxation (10 atoms, 192 k-points, 4 steps): 13 s on 16 vCPUs (AMD EPYC).", "r²SCAN single point with band energies (10 atoms, 196 k-points, bands at 121 k-points): 9 s on 16 vCPUs (AMD EPYC).", "r²SCAN single point with density of states (10 atoms, 147 k-points, 1,176-point k-mesh for the density of states): 14 s on 16 vCPUs (AMD EPYC).", "r²SCAN+SOC single point with density of states (10 atoms, 147 k-points, 1,176-point k-mesh for the density of states): 42 s on 16 vCPUs (AMD EPYC).", "Together these used 54 vCPU-minutes."]}}